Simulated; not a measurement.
{"formula": "Li6Yb(BO3)3", "space_group": "P2_1/c", "property": "orbital make-up of the electronic states", "method": {"name": "r²SCAN, with Löwdin's projections of the states", "program": "our DFT code", "known_error": "In our tests on 61 crystals, our DFT code and VASP agreed within 0.05 eV on a centre and 1 point on a share nine times in ten, but another choice of orbitals often changes a share by 10 to 60% of itself, and typically moves a centre by 0.1 eV, or by 0.3 for an early metal's d and 0.7 for a metal's p."}, "notes": ["Our DFT code projects the states on free atoms' orbitals, made orthogonal by Löwdin's method, and our own script averages over energy, so counts and shares are approximate.", "A shell's centre is the mean energy of the middle 80% of its filled states, over all its element's atoms, and its marks are the means around their 10% and 90% points. Its count includes its share of the bonds, so a formally empty shell has one too.", "What a shell has below the lowest energy that is counted, as in the 2s bands of N, O and F, is left out, so its count can be short.", "Energies are from the valence-band top, and states are counted down to −12 eV. A shell may have gaps between its marks, so its centre is a mean and needn't be a level. Weight in a distant band can pull a mark far out, and the centre too.", "The shares of the highest filled and the lowest empty state are means over any states that are degenerate with them. Those within 0.3 eV can differ, since a flatter band nearby can outweigh that state.", "The rest of the states lies in shells that aren't named, such as most elements' outer s, or in no orbital, as between the atoms. Most metals' empty p shells aren't projected on, so their neighbours' counts and shares take in part of that weight.", "The d shell of Yb is wide enough to take in part of the neighbours' states, so its weight in the filled states can be too high.", "These states are calculated without spin–orbit coupling, which would split Yb 4f.", "The remaining notes are on the crystal's structure and ground state.", "r²SCAN binds trivalent Yb too weakly, by about 0.6 eV for each Yb atom beyond its usual error, and divalent YbCl₂ by 0.4, in our tests against measurement. It also puts Yb's filled 4f levels too high, which narrows the gap of a compound of divalent Yb or closes it.", "Beside the open 4f shell of trivalent Ce, Eu or Yb, the gap in r²SCAN usually opens at the 4f levels, and was 4 to 8 times too narrow in our tests on five oxides.", "With spin–orbit coupling a gap in r²SCAN is usually too narrow, so it needn't be nearer the real one than the gap without.", "r²SCAN can choose the wrong magnetic order, or give one to a crystal that really has none."], "caution": "The crystal's structure or ground state is in some doubt; see the notes after the results.", "values": {"filled_shells": {"Yb 5d": {"electrons_per_atom": 1.1, "centre_eV": -3.5, "lower_mark_eV": -5.8, "upper_mark_eV": -1.0}, "Yb 4f": {"electrons_per_atom": 13.1, "centre_eV": -1.21, "lower_mark_eV": -2.2, "upper_mark_eV": -0.2}, "B 2p": {"electrons_per_atom": 1.1, "centre_eV": -4.43, "lower_mark_eV": -5.2, "upper_mark_eV": -3.3}, "O 2p": {"electrons_per_atom": 5.1, "centre_eV": -2.74, "lower_mark_eV": -5.5, "upper_mark_eV": -0.9}}, "shares_within_0.3_eV_of_the_valence_band_top_percent": {"Yb 4f": 77, "O 2p": 22, "the rest": 1}, "shares_within_0.3_eV_of_the_conduction_band_bottom_percent": {"Yb 4f": 89, "O 2p": 10, "the rest": 1}, "shares_of_the_highest_filled_state_percent": {"Yb 4f": 57, "O 2p": 42, "the rest": 1}, "shares_of_the_lowest_empty_state_percent": {"Yb 4f": 93, "O 2p": 6, "the rest": 1}, "other_spins_edge_below_the_valence_band_top_eV": 0.14, "other_spins_edge_above_the_conduction_band_bottom_eV": 4.27, "top_and_bottom_have_opposite_spins": false}, "structure": {"cell": {"a": 7.131, "b": 16.257, "c": 6.583, "beta": 105.17}, "sites": [["Li", "4e", 0.046, 0.0301, 0.1704], ["Li", "4e", 0.0625, 0.7052, 0.0446], ["Li", "4e", 0.1934, 0.535, 0.0545], ["Li", "4e", 0.2161, 0.2055, 0.8671], ["Li", "4e", 0.3641, 0.0533, 0.9169], ["Li", "4e", 0.4298, 0.0033, 0.323], ["Yb", "4e", 0.4203, 0.6909, 0.8467], ["B", "4e", 0.0609, 0.6157, 0.6887], ["B", "4e", 0.2155, 0.1214, 0.5001], ["B", "4e", 0.414, 0.6356, 0.3375], ["O", "4e", 0.0368, 0.0886, 0.4152], ["O", "4e", 0.0803, 0.6989, 0.7305], ["O", "4e", 0.1078, 0.0797, 0.9246], ["O", "4e", 0.2241, 0.5683, 0.7686], ["O", "4e", 0.2422, 0.2033, 0.5598], ["O", "4e", 0.3519, 0.686, 0.1641], ["O", "4e", 0.383, 0.0748, 0.5378], ["O", "4e", 0.4085, 0.5526, 0.3235], ["O", "4e", 0.4924, 0.6742, 0.5286]], "relaxed_in": "r²SCAN", "starting_structure": "a measured one from the Crystallography Open Database"}, "ground_state": {"method": "r²SCAN", "program": "our DFT code", "energy_above_hull_meV_per_atom": 3, "magnetic_order": "ferromagnetic", "kind_of_order_is_decided_in_this_method": false}, "notes_on_the_results": {"notes": ["The remaining notes are on the crystal's structure and ground state.", "The magnetic order is undecided, since the lowest states are too close to rank with confidence.", "The ground state's band edges weren't searched for again with spin–orbit coupling, so its gap with that may be too wide."]}, "run_times": {"this_property": ["Our DFT code, r²SCAN single point with density of states (76 atoms, 48 k-points, 288-point k-mesh for the density of states, spin-polarised): 10 min on 16 vCPUs (AMD EPYC)."]}}